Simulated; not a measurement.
{"formula": "SrZr(AsO4)2", "space_group": "P-3m1", "property": "orbital make-up of the electronic states", "method": {"name": "r²SCAN, with Löwdin's projections of the states", "program": "our DFT code", "known_error": "In our tests on 61 crystals, our DFT code and VASP agreed within 0.05 eV on a centre and 1 point on a share nine times in ten, but another choice of orbitals often changes a share by 10 to 60% of itself, and typically moves a centre by 0.1 eV, or by 0.3 for an early metal's d and 0.7 for a metal's p."}, "notes": ["Our DFT code projects the states on free atoms' orbitals, made orthogonal by Löwdin's method, and our own script averages over energy, so counts and shares are approximate.", "A shell's centre is the mean energy of the middle 80% of its filled states, over all its element's atoms, and its marks are the means around their 10% and 90% points. Its count includes its share of the bonds, so a formally empty shell has one too.", "What a shell has below the lowest energy that is counted, as in the 2s bands of N, O and F, is left out, so its count can be short.", "Energies are from the valence-band top, and states are counted down to −12 eV, or −17 for As 4s. A shell may have gaps between its marks, so its centre is a mean and needn't be a level. Weight in a distant band can pull a mark far out, and the centre too.", "The shares of the highest filled and the lowest empty state are means over any states that are degenerate with them. Those within 0.3 eV can differ, since a flatter band nearby can outweigh that state.", "The rest of the states lies in shells that aren't named, such as most elements' outer s, or in no orbital, as between the atoms. Most metals' empty p shells aren't projected on, so their neighbours' counts and shares take in part of that weight.", "The empty d shell of Sr is projected on for the shares, and not for the counts.", "The d shell of Sr is wide enough to take in part of the neighbours' states, so its weight in the filled states can be too high.", "The remaining notes are on the crystal's structure and ground state.", "The gap in r²SCAN is typically 20 to 30% too narrow, by our tests."], "structure": {"cell": {"a": 5.471, "c": 7.047}, "sites": [["Sr", "1a", 0, 0, 0], ["Zr", "1b", 0, 0, 0.5], ["As", "2d", "1/3", "2/3", 0.225], ["O", "2d", "1/3", "2/3", 0.9912], ["O", "6i", 0.1668, 0.8332, 0.3112]], "relaxed_in": "r²SCAN", "starting_structure": "a calculated one from the Alexandria database"}, "values": {"filled_shells": {"Zr 4d": {"electrons_per_atom": 1.7, "centre_eV": -3.85, "lower_mark_eV": -7.3, "upper_mark_eV": -1.8}, "As 4s": {"electrons_per_atom": 0.5, "centre_eV": -8.38, "lower_mark_eV": -8.7, "upper_mark_eV": -6.6}, "As 4p": {"electrons_per_atom": 1.1, "centre_eV": -4.63, "lower_mark_eV": -5.8, "upper_mark_eV": -2.2}, "O 2p": {"electrons_per_atom": 5.0, "centre_eV": -2.29, "lower_mark_eV": -5.7, "upper_mark_eV": -0.5}}, "shares_within_0.3_eV_of_the_valence_band_top_percent": {"O 2p": 95, "Sr 4d": 1, "As 4p": 1, "the rest": 2}, "shares_within_0.3_eV_of_the_conduction_band_bottom_percent": {"Zr 4d": 63, "O 2p": 9, "As 4s": 9, "As 4p": 8, "Sr 4d": 3, "the rest": 8}, "shares_of_the_highest_filled_state_percent": {"O 2p": 98, "As 4p": 1, "the rest": 2}, "shares_of_the_lowest_empty_state_percent": {"Zr 4d": 60, "As 4s": 10, "As 4p": 9, "O 2p": 6, "Sr 4d": 5, "the rest": 10}}, "ground_state": {"method": "r²SCAN", "program": "our DFT code", "energy_above_hull_meV_per_atom": 46, "magnetic_order": "none"}, "notes_on_the_results": {"notes": ["The remaining notes are on the crystal's structure and ground state.", "The crystal's relaxation began in space group P-3 with 12 atoms in the primitive cell, and ended within 0.03 Å of the higher symmetry of space group P-3m1."]}, "run_times": {"this_property": ["Our DFT code, r²SCAN single point with density of states, 2 runs (12 atoms, 144 k-points, 1,152-point k-mesh for the density of states): 13 to 17 s each on 16 vCPUs (AMD EPYC).", "Of these, the runs added for the analysis of the shells (methods run: r²SCAN) used 4.5 vCPU-minutes.", "Of these, the runs added for the analysis of the band edges (methods run: r²SCAN) used 3.5 vCPU-minutes.", "A calculation may also rest on runs that weren't added for it."]}}